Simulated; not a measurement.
{"formula": "SrMgSn", "space_group": "Pnma", "property": "surface energy and work function", "of": {"face": "(0 0 1)", "termination": "Sr, with Sn at 0.73 Å beneath it as cut"}, "method": {"name": "r²SCAN on a slab", "program": "dft", "known_error": "In our r²SCAN tests, work functions were 0.2 eV too low on average and up to 0.7 (37 faces of 16 crystals), and five elements' mean surface energies within 21% of measurement; compounds' are untested."}, "notes": ["The surface stress is rough: in our test on one face of a metal, it went from 0.8 to 1.9 N/m with the mesh and the thickness.", "The cut breaks 15.0 Sr–Mg (3.50 to 3.53 Å), 10.0 Sr–Sn (3.49 Å) and 5.0 Mg–Sn (3.08 Å) bonds per nm², for the two new faces together.", "The slab is bare and stoichiometric. A learned potential (PET-OMat) chose its cut and starting positions, from which r²SCAN relaxed it. A reconstruction may have been missed, and no other thickness was tried.", "The values leave out spin–orbit coupling."], "caution": "Some of these results are doubtful; see the notes after them.", "structure": {"cell": {"a": 8.209, "b": 4.888, "c": 8.856}, "sites": [["Sr", "4c", 0.0109, 0.25, 0.1895], ["Mg", "4c", 0.1474, 0.25, 0.5678], ["Sn", "4c", 0.2788, 0.25, 0.8931]], "relaxed_in": "r²SCAN", "starting_structure": "a measured one from the Crystallography Open Database", "slab": {"atoms": 24, "thickness_A": 17.7, "surface_cell": {"a": 4.89, "b": 8.21, "gamma": 90.0}}}, "values": {"surface_energy_J_per_m2": 0.73, "work_function_eV": null, "tensile_surface_stress_averaged_over_directions_N_per_m": 0.4, "outer_atoms_move_out_from_slab_middle_A": {"Sr": -0.01}}, "ground_state": {"method": "r²SCAN", "program": "dft", "energy_above_hull_meV_per_atom": 0, "magnetic_order": "none"}, "notes_on_the_results": {"notes": ["The crystal has next to no gap, but the slab has one of 0.26 eV, and its Fermi level is taken at the middle of that. So its levels are unreliable, and aren't given as values.", "The remaining notes are on the crystal's structure and ground state.", "The ground state's bands, in r²SCAN, touch or overlap only slightly, and that functional can close a real gap."]}, "run_times": {"this_property": ["The learned potential PET-OMat, first guess at the structure, which DFT may not use (12 atoms): 13 s on 4 vCPUs (AMD EPYC).", "The learned potential PET-OMat, screening and relaxations of candidate slabs, 3 runs (at most 128 atoms): from 27 s (1 face) to 3.4 min (13 faces) on 16 vCPUs, summing to 4.4 min.", "r²SCAN relaxation in a fixed cell, 3 runs (24 atoms, cell with vacuum): from 22 s (24 k-points, 4 steps) to 42 s (40 k-points, 4 steps) on 16 vCPUs (AMD EPYC), summing to 1.7 min.", "r²SCAN single point, 6 runs: from 18 s (12 atoms, 672 k-points) to 92 s (24 atoms, 84 k-points, cell with vacuum) on 16 vCPUs (AMD EPYC), summing to 3.6 min.", "r²SCAN single point with band energies, 2 runs (24 atoms, 84 k-points, bands at 22 k-points, cell with vacuum): 44 to 66 s each on 16 vCPUs (AMD EPYC).", "Together these used 3.1 vCPU-hours.", "These runs were for 3 cuts of its faces together."]}}